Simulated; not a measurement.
{"material": "amorphous Hf₂Pr₂O₇ on GaN", "family": "amorphous insulators on GaN and silicon carbide", "design": {"channel": "GaN", "host": "Pr", "guest": "Hf", "share": 0.5, "nitrogen": 0}, "what": "one periodic stack of amorphous Hf₂Pr₂O₇ and GaN(0001), with two interfaces", "formula": "Ga120Hf18Pr18H18N120O72", "method": "Quenched from the melt with the learned potential PET-MAD, and partly relaxed in r²SCAN (our DFT code) with the channel's inner planes held. The barriers use this stack's line-up, HSE06 edges for the channel, and dielectric-dependent PBE0 edges for the vibrating glass. The channel is two mirrored halves, whose backs are capped with hydrogen and face each other across a gap.", "check_against_measurements": {"summary": "Barriers for holes were compared with 18 photoemission values from three groups, mostly of simple oxides on GaN. A change of insulator within one group's values was 0.63 eV off, against 1.03 eV for predicting no change, but among the metal oxides alone it was hardly better than predicting no change. Barriers for electrons failed the same check (1.6 eV off, no better than no change), and oxynitrides, the interface's own dipole and the other properties are unchecked.", "properties": {"barrier for holes": {"bar": "missed, with an error in a change of 0.63 eV, where 0.5 was allowed and predicting no change gives 1.03", "least_change_taken_as_resolved": "0.65 eV"}}, "failed": {"barrier for electrons": "an error in a change of 1.63 eV, against a bar of 0.50 and 1.60 for predicting no change"}}, "known_limit": "Against 12 measured cases on GaN and SiC, ten of this method's conduction edges were within about 0.8 eV, as often high as low. MgO's was about 3 eV too low, and that of an oxide of Al and Ti 1.5 eV too high. So a change in the barrier for electrons between insulators was no better than predicting none. Where our DFT code holds a lanthanide's 4f shell in the core, it uses pslibrary's PAW files with an added f projector. That projector was set by agreement with VASP, so a repeat in VASP isn't wholly independent.", "caveats": ["The learned potential treated Pr as La. DFT has Pr with its 4f shell in the core, so the edges leave out any 4f levels.", "By our own rule, a cell is partly crystallised if its cations' strongest Bragg peak is over half a perfect crystal's. Glassy ones have 0.15 to 0.4 of it, and some lie between.", "The hybrid's gaps of these glasses can miss those of real films by about 2 eV either way. Silica's is 9.9 eV against a measured 8.9 (Afanas'ev and Stesmans, 2000), and MgO's barriers on GaN are 2.3 eV for holes and 0.1 for electrons, against a measured 1.2 and 2.8 (Supardan and colleagues, 2019)."], "against_photoemission": "This very pair wasn't compared. In the check's HfO₂ on GaN, the barrier for holes is 0.31 eV above the median of 2 series of measurements (whose values span 1.3 eV). This design may miss by another amount.", "quench_ps": 13.8, "partly_crystallised": false, "strongest_bragg_peak_of_the_cations": 0.243, "barriers_ev": {"electrons": 1.47, "holes": 0.849}, "r2scan_gap_at_one_k_point_ev": 2.246, "largest_force_left_ev_angstrom": 0.101, "structure_from_learned_potential": {"lattice_angstrom": [[9.567, 5.524, 0.0], [-9.567, 5.524, 0.0], [0.0, 0.0, 45.796]], "sites_fractional": [["Ga", 0.0008, 0.5013, 0.612], ["Ga", 0.1613, 0.8296, 0.6131], ["Ga", 0.0098, 0.0066, 0.6117], ["Ga", 0.1655, 0.3382, 0.6155], ["Ga", 0.3351, 0.6713, 0.6112], ["Ga", 0.3436, 0.1863, 0.6133], ["Ga", 0.5045, 0.5099, 0.6141], ["Ga", 0.6731, 0.8414, 0.6107], ["Ga", 0.4945, 0.0039, 0.6126], ["Ga", 0.6711, 0.3336, 0.6125], ["Ga", 0.8332, 0.6723, 0.6112], ["Ga", 0.831, 0.1667, 0.6133], ["N", 0.1683, 0.6686, 0.598], ["N", 0.3269, 0.0058, 0.6], ["N", 0.173, 0.1777, 0.5995], ["N", 0.3349, 0.5024, 0.5997], ["N", 0.5021, 0.8395, 0.599], ["N", 0.5099, 0.3461, 0.5988], ["N", 0.667, 0.6713, 0.5978], ["N", 0.8409, 0.0061, 0.5984], ["N", 0.6642, 0.1662, 0.5979], ["N", 0.8347, 0.5035, 0.599], ["N", 0.0012, 0.836, 0.5976], ["N", 0.9984, 0.3334, 0.5993], ["Ga", 0.1667, 0.667, 0.5556], ["Ga", 0.3319, 0.0008, 0.5566], ["Ga", 0.1679, 0.1688, 0.5564], ["Ga", 0.3335, 0.4994, 0.5566], ["Ga", 0.5003, 0.8344, 0.5559], ["Ga", 0.5016, 0.3353, 0.5561], ["Ga", 0.6662, 0.6664, 0.5556], ["Ga", 0.8348, 0.0013, 0.5558], ["Ga", 0.6665, 0.1666, 0.5558], ["Ga", 0.8333, 0.5001, 0.5561], ["Ga", 0.0004, 0.8337, 0.5555], ["Ga", 1.0, 0.3329, 0.5565], ["N", 0.0, 0.5, 0.542], ["N", 0.1667, 0.8333, 0.542], ["N", 0.0, 0.0, 0.542], ["N", 0.1667, 0.3333, 0.542], ["N", 0.3333, 0.6667, 0.542], ["N", 0.3333, 0.1667, 0.542], ["N", 0.5, 0.5, 0.542], ["N", 0.6667, 0.8333, 0.542], ["N", 0.5, 0.0, 0.542], ["N", 0.6667, 0.3333, 0.542], ["N", 0.8333, 0.6667, 0.542], ["N", 0.8333, 0.1667, 0.542], ["Ga", 0.0, 0.5, 0.4992], ["Ga", 0.1667, 0.8333, 0.4992], ["Ga", 0.0, 0.0, 0.4992], ["Ga", 0.1667, 0.3333, 0.4992], ["Ga", 0.3333, 0.6667, 0.4992], ["Ga", 0.3333, 0.1667, 0.4992], ["Ga", 0.5, 0.5, 0.4992], ["Ga", 0.6667, 0.8333, 0.4992], ["Ga", 0.5, 0.0, 0.4992], ["Ga", 0.6667, 0.3333, 0.4992], ["Ga", 0.8333, 0.6667, 0.4992], ["Ga", 0.8333, 0.1667, 0.4992], ["N", 0.1667, 0.6667, 0.4853], ["N", 0.3333, 1.0, 0.4853], ["N", 0.1667, 0.1667, 0.4853], ["N", 0.3333, 0.5, 0.4853], ["N", 0.5, 0.8333, 0.4853], ["N", 0.5, 0.3333, 0.4853], ["N", 0.6667, 0.6667, 0.4853], ["N", 0.8333, 1.0, 0.4853], ["N", 0.6667, 0.1667, 0.4853], ["N", 0.8333, 0.5, 0.4853], ["N", 0.0, 0.8333, 0.4853], ["N", 1.0, 0.3333, 0.4853], ["Ga", 0.1667, 0.6667, 0.4425], ["Ga", 0.3333, 1.0, 0.4425], ["Ga", 0.1667, 0.1667, 0.4425], ["Ga", 0.3333, 0.5, 0.4425], ["Ga", 0.5, 0.8333, 0.4425], ["Ga", 0.5, 0.3333, 0.4425], ["Ga", 0.6667, 0.6667, 0.4425], ["Ga", 0.8333, 1.0, 0.4425], ["Ga", 0.6667, 0.1667, 0.4425], ["Ga", 0.8333, 0.5, 0.4425], ["Ga", 0.0, 0.8333, 0.4425], ["Ga", 1.0, 0.3333, 0.4425], ["N", 0.0, 0.5, 0.4285], ["N", 0.1667, 0.8333, 0.4285], ["N", 0.0, 0.0, 0.4285], ["N", 0.1667, 0.3333, 0.4285], ["N", 0.3333, 0.6667, 0.4285], ["N", 0.3333, 0.1667, 0.4285], ["N", 0.5, 0.5, 0.4285], ["N", 0.6667, 0.8333, 0.4285], ["N", 0.5, 0.0, 0.4285], ["N", 0.6667, 0.3333, 0.4285], ["N", 0.8333, 0.6667, 0.4285], ["N", 0.8333, 0.1667, 0.4285], ["Ga", 0.0, 0.5, 0.3858], ["Ga", 0.1667, 0.8333, 0.3858], ["Ga", 0.0, 0.0, 0.3858], ["Ga", 0.1667, 0.3333, 0.3858], ["Ga", 0.3333, 0.6667, 0.3858], ["Ga", 0.3333, 0.1667, 0.3858], ["Ga", 0.5, 0.5, 0.3858], ["Ga", 0.6667, 0.8333, 0.3858], ["Ga", 0.5, 0.0, 0.3858], ["Ga", 0.6667, 0.3333, 0.3858], ["Ga", 0.8333, 0.6667, 0.3858], ["Ga", 0.8333, 0.1667, 0.3858], ["N", 0.1667, 0.6667, 0.3718], ["N", 0.3333, 1.0, 0.3718], ["N", 0.1667, 0.1667, 0.3718], ["N", 0.3333, 0.5, 0.3718], ["N", 0.5, 0.8333, 0.3718], ["N", 0.5, 0.3333, 0.3718], ["N", 0.6667, 0.6667, 0.3718], ["N", 0.8333, 1.0, 0.3718], ["N", 0.6667, 0.1667, 0.3718], ["N", 0.8333, 0.5, 0.3718], ["N", 0.0, 0.8333, 0.3718], ["N", 1.0, 0.3333, 0.3718], ["H", 0.3333, 1.0, 0.3496], ["H", 0.1667, 0.1667, 0.3496], ["H", 0.3333, 0.5, 0.3496], ["H", 0.5, 0.8333, 0.3496], ["H", 0.6667, 0.6667, 0.3496], ["H", 0.6667, 0.1667, 0.3496], ["H", 0.8333, 0.5, 0.3496], ["H", 0.0, 0.8333, 0.3496], ["H", 1.0, 0.3333, 0.3496], ["Ga", 0.0069, 0.4958, 0.9973], ["Ga", 0.1634, 0.8278, 0.0033], ["Ga", 0.9992, 0.9919, 0.0005], ["Ga", 0.1654, 0.3209, 0.0008], ["Ga", 0.3352, 0.6585, 0.9996], ["Ga", 0.333, 0.1546, 0.9999], ["Ga", 0.4962, 0.4882, 0.0006], ["Ga", 0.669, 0.8323, 0.9971], ["Ga", 0.4973, 0.992, 0.9999], ["Ga", 0.6666, 0.3287, 0.0088], ["Ga", 0.8275, 0.6595, 0.0], ["Ga", 0.832, 0.1645, 0.9978], ["N", 0.1687, 0.6609, 0.0139], ["N", 0.3331, 0.9924, 0.0153], ["N", 0.1674, 0.1571, 0.0142], ["N", 0.331, 0.491, 0.0141], ["N", 0.5011, 0.8267, 0.0132], ["N", 0.4977, 0.3243, 0.0156], ["N", 0.6617, 0.6607, 0.0131], ["N", 0.8334, 0.9986, 0.0129], ["N", 0.6651, 0.1603, 0.0143], ["N", 0.8375, 0.4958, 0.0128], ["N", 0.9933, 0.8237, 0.0153], ["N", 0.9998, 0.3273, 0.0131], ["Ga", 0.1673, 0.6654, 0.0566], ["Ga", 0.3338, 0.9996, 0.0572], ["Ga", 0.1666, 0.1653, 0.0568], ["Ga", 0.3328, 0.4992, 0.0567], ["Ga", 0.5004, 0.832, 0.0561], ["Ga", 0.4978, 0.3324, 0.0581], ["Ga", 0.666, 0.6669, 0.0561], ["Ga", 0.8331, 0.9997, 0.0559], ["Ga", 0.6667, 0.1635, 0.0576], ["Ga", 0.8367, 0.5022, 0.0571], ["Ga", 0.9991, 0.8328, 0.0573], ["Ga", 0.9997, 0.3325, 0.056], ["N", 0.0, 0.5, 0.0707], ["N", 0.1667, 0.8333, 0.0707], ["N", 0.0, 0.0, 0.0707], ["N", 0.1667, 0.3333, 0.0707], ["N", 0.3333, 0.6667, 0.0707], ["N", 0.3333, 0.1667, 0.0707], ["N", 0.5, 0.5, 0.0707], ["N", 0.6667, 0.8333, 0.0707], ["N", 0.5, 0.0, 0.0707], ["N", 0.6667, 0.3333, 0.0707], ["N", 0.8333, 0.6667, 0.0707], ["N", 0.8333, 0.1667, 0.0707], ["Ga", 0.0, 0.5, 0.1134], ["Ga", 0.1667, 0.8333, 0.1134], ["Ga", 0.0, 0.0, 0.1134], ["Ga", 0.1667, 0.3333, 0.1134], ["Ga", 0.3333, 0.6667, 0.1134], ["Ga", 0.3333, 0.1667, 0.1134], ["Ga", 0.5, 0.5, 0.1134], ["Ga", 0.6667, 0.8333, 0.1134], ["Ga", 0.5, 0.0, 0.1134], ["Ga", 0.6667, 0.3333, 0.1134], ["Ga", 0.8333, 0.6667, 0.1134], ["Ga", 0.8333, 0.1667, 0.1134], ["N", 0.1667, 0.6667, 0.1274], ["N", 0.3333, 1.0, 0.1274], ["N", 0.1667, 0.1667, 0.1274], ["N", 0.3333, 0.5, 0.1274], ["N", 0.5, 0.8333, 0.1274], ["N", 0.5, 0.3333, 0.1274], ["N", 0.6667, 0.6667, 0.1274], ["N", 0.8333, 1.0, 0.1274], ["N", 0.6667, 0.1667, 0.1274], ["N", 0.8333, 0.5, 0.1274], ["N", 0.0, 0.8333, 0.1274], ["N", 1.0, 0.3333, 0.1274], ["Ga", 0.1667, 0.6667, 0.1701], ["Ga", 0.3333, 1.0, 0.1701], ["Ga", 0.1667, 0.1667, 0.1701], ["Ga", 0.3333, 0.5, 0.1701], ["Ga", 0.5, 0.8333, 0.1701], ["Ga", 0.5, 0.3333, 0.1701], ["Ga", 0.6667, 0.6667, 0.1701], ["Ga", 0.8333, 1.0, 0.1701], ["Ga", 0.6667, 0.1667, 0.1701], ["Ga", 0.8333, 0.5, 0.1701], ["Ga", 0.0, 0.8333, 0.1701], ["Ga", 1.0, 0.3333, 0.1701], ["N", 0.0, 0.5, 0.1841], ["N", 0.1667, 0.8333, 0.1841], ["N", 0.0, 0.0, 0.1841], ["N", 0.1667, 0.3333, 0.1841], ["N", 0.3333, 0.6667, 0.1841], ["N", 0.3333, 0.1667, 0.1841], ["N", 0.5, 0.5, 0.1841], ["N", 0.6667, 0.8333, 0.1841], ["N", 0.5, 0.0, 0.1841], ["N", 0.6667, 0.3333, 0.1841], ["N", 0.8333, 0.6667, 0.1841], ["N", 0.8333, 0.1667, 0.1841], ["Ga", 0.0, 0.5, 0.2268], ["Ga", 0.1667, 0.8333, 0.2268], ["Ga", 0.0, 0.0, 0.2268], ["Ga", 0.1667, 0.3333, 0.2268], ["Ga", 0.3333, 0.6667, 0.2268], ["Ga", 0.3333, 0.1667, 0.2268], ["Ga", 0.5, 0.5, 0.2268], ["Ga", 0.6667, 0.8333, 0.2268], ["Ga", 0.5, 0.0, 0.2268], ["Ga", 0.6667, 0.3333, 0.2268], ["Ga", 0.8333, 0.6667, 0.2268], ["Ga", 0.8333, 0.1667, 0.2268], ["N", 0.1667, 0.6667, 0.2408], ["N", 0.3333, 1.0, 0.2408], ["N", 0.1667, 0.1667, 0.2408], ["N", 0.3333, 0.5, 0.2408], ["N", 0.5, 0.8333, 0.2408], ["N", 0.5, 0.3333, 0.2408], ["N", 0.6667, 0.6667, 0.2408], ["N", 0.8333, 1.0, 0.2408], ["N", 0.6667, 0.1667, 0.2408], ["N", 0.8333, 0.5, 0.2408], ["N", 0.0, 0.8333, 0.2408], ["N", 1.0, 0.3333, 0.2408], ["H", 0.3333, 1.0, 0.2631], ["H", 0.1667, 0.1667, 0.2631], ["H", 0.3333, 0.5, 0.2631], ["H", 0.5, 0.8333, 0.2631], ["H", 0.6667, 0.6667, 0.2631], ["H", 0.6667, 0.1667, 0.2631], ["H", 0.8333, 0.5, 0.2631], ["H", 0.0, 0.8333, 0.2631], ["H", 1.0, 0.3333, 0.2631], ["O", 0.5153, 0.2012, 0.7006], ["Pr", 0.0595, 0.0327, 0.7446], ["Pr", 0.3087, 0.8177, 0.9343], ["Pr", 0.1603, 0.9723, 0.8792], ["Hf", 0.639, 0.1258, 0.676], ["Hf", 0.6288, 0.3954, 0.8703], ["O", 0.1473, 0.8278, 0.9635], ["Hf", 0.7141, 0.956, 0.7247], ["O", 0.2134, 0.1469, 0.8419], ["O", 0.1237, 0.4094, 0.7431], ["O", 0.5516, 0.9025, 0.6952], ["Hf", 0.1777, 0.5233, 0.6764], ["Pr", 0.24, 0.3557, 0.8684], ["O", 0.4436, 0.9944, 0.9013], ["O", 0.7707, 0.3394, 0.8858], ["O", 0.0124, 0.5169, 0.6524], ["O", 0.9276, 0.8779, 0.9051], ["O", 0.7288, 0.5785, 0.8925], ["O", 0.0342, 0.0025, 0.6517], ["O", 0.1911, 0.1791, 0.9037], ["Pr", 0.3787, 0.0968, 0.8148], ["O", 0.1751, 0.3043, 0.9597], ["O", 0.5005, 0.5963, 0.7623], ["O", 0.5718, 0.92, 0.7564], ["O", 0.3493, 0.5769, 0.7051], ["O", 0.0869, 0.7524, 0.9078], ["O", 0.3391, 0.6701, 0.6526], ["O", 0.7152, 0.0685, 0.8945], ["O", 0.6861, 0.8405, 0.957], ["O", 0.0716, 0.586, 0.7059], ["Hf", 0.0218, 0.0632, 0.82], ["O", 0.6672, 0.3144, 0.6534], ["O", 0.9853, 0.8729, 0.8434], ["Hf", 0.3459, 0.2853, 0.9335], ["O", 0.4871, 0.4469, 0.9616], ["O", 0.1568, 0.3639, 0.6552], ["Hf", 0.4587, 0.2284, 0.7416], ["O", 0.7477, 0.1565, 0.7155], ["O", 0.2428, 0.8807, 0.8416], ["O", 0.8174, 0.295, 0.7995], ["O", 0.0912, 0.4212, 0.8985], ["O", 0.3372, 0.6404, 0.9583], ["O", 0.3349, 0.7292, 0.8777], ["Hf", 0.5581, 0.3867, 0.6772], ["Pr", 0.3502, 0.8639, 0.7451], ["Pr", 0.8725, 0.3919, 0.7315], ["O", 0.8159, 0.6508, 0.9593], ["O", 0.8128, 0.9727, 0.8316], ["Pr", 0.2621, 0.0197, 0.6751], ["O", 0.1062, 0.9681, 0.791], ["O", 0.7777, 0.5042, 0.6992], ["O", 0.0269, 0.2447, 0.8393], ["O", 0.2824, 0.2458, 0.7435], ["O", 0.3503, 0.1494, 0.9604], ["O", 0.9048, 0.022, 0.7055], ["Hf", 0.7209, 0.4061, 0.7993], ["O", 0.8104, 0.5282, 0.838], ["O", 0.3511, 0.4648, 0.9143], ["Pr", 0.8649, 0.0324, 0.9285], ["O", 0.6029, 0.2557, 0.8364], ["Pr", 0.9889, 0.543, 0.8796], ["Hf", 0.9803, 0.799, 0.9395], ["O", 0.5021, 0.4295, 0.7173], ["Pr", 0.714, 0.6229, 0.7418], ["Hf", 0.4776, 0.5047, 0.8062], ["Pr", 0.7564, 0.7388, 0.8566], ["Hf", 0.5173, 0.7106, 0.6773], ["Pr", 0.6415, 0.8465, 0.7951], ["O", 0.667, 0.3571, 0.7531], ["O", 0.4942, 0.9903, 0.9603], ["Hf", 0.3081, 0.7362, 0.8325], ["O", 0.2837, 0.4108, 0.7892], ["O", 0.1387, 0.802, 0.6536], ["Hf", 0.1822, 0.4624, 0.9377], ["O", 0.6862, 0.8345, 0.651], ["O", 0.621, 0.7842, 0.8904], ["O", 0.8405, 0.6915, 0.6515], ["O", 0.4399, 0.0783, 0.7691], ["O", 0.5341, 0.9428, 0.8375], ["O", 0.5253, 0.5361, 0.656], ["O", 0.4419, 0.6632, 0.8229], ["Pr", 0.7784, 0.1773, 0.8459], ["O", 0.2681, 0.0057, 0.7249], ["Pr", 0.6004, 0.6346, 0.9296], ["Pr", 0.6259, 0.1768, 0.9279], ["O", 0.4922, 0.451, 0.8494], ["Hf", 0.3232, 0.4451, 0.7422], ["Pr", 0.0315, 0.7417, 0.8072], ["O", 0.7893, 0.141, 0.6521], ["Pr", 0.0658, 0.3789, 0.7934], ["O", 0.4652, 0.0115, 0.6524], ["O", 0.2642, 0.7736, 0.7901], ["O", 0.4987, 0.2981, 0.9054], ["O", 0.688, 0.6485, 0.8039], ["O", 0.8113, 0.1715, 0.958], ["O", 0.0032, 0.1443, 0.7827], ["Hf", 0.5304, 0.8951, 0.8791], ["O", 0.5045, 0.343, 0.7921], ["O", 0.3798, 0.2405, 0.6534], ["O", 0.7948, 0.8731, 0.7563], ["O", 0.6785, 0.7573, 0.705], ["Hf", 0.9643, 0.6476, 0.6778], ["O", 0.887, 0.5637, 0.7747], ["O", 0.9952, 0.9688, 0.9605], ["Hf", 0.8682, 0.8755, 0.6751], ["O", 0.0423, 0.4973, 0.958], ["O", 0.9691, 0.8069, 0.7026], ["O", 0.1138, 0.5713, 0.8342]]}, "structure_after_r2scan": {"lattice_angstrom": [[9.567, 5.524, 0.0], [-9.567, 5.524, 0.0], [0.0, 0.0, 45.796]], "sites_fractional": [["Ga", 0.0006, 0.5033, 0.6123], ["Ga", 0.1617, 0.8313, 0.6134], ["Ga", 0.0096, 0.0076, 0.6118], ["Ga", 0.1653, 0.3399, 0.6156], ["Ga", 0.335, 0.6727, 0.6114], ["Ga", 0.3435, 0.1881, 0.6133], ["Ga", 0.5043, 0.5112, 0.6142], ["Ga", 0.6726, 0.8423, 0.6109], ["Ga", 0.4936, 0.0056, 0.6131], ["Ga", 0.6705, 0.3355, 0.6127], ["Ga", 0.8334, 0.6739, 0.6115], ["Ga", 0.8294, 0.1674, 0.6132], ["N", 0.1685, 0.6702, 0.5982], ["N", 0.3266, 0.0073, 0.5999], ["N", 0.1727, 0.1792, 0.5995], ["N", 0.3349, 0.5041, 0.5997], ["N", 0.502, 0.8413, 0.5992], ["N", 0.5098, 0.3478, 0.5987], ["N", 0.6671, 0.6726, 0.5979], ["N", 0.8407, 0.0071, 0.5985], ["N", 0.663, 0.1678, 0.598], ["N", 0.8347, 0.5052, 0.5991], ["N", 0.0014, 0.8373, 0.5977], ["N", 0.9976, 0.3348, 0.5994], ["Ga", 0.1667, 0.6673, 0.5558], ["Ga", 0.3318, 0.001, 0.5568], ["Ga", 0.1679, 0.169, 0.5566], ["Ga", 0.3334, 0.4996, 0.5567], ["Ga", 0.5003, 0.8348, 0.5561], ["Ga", 0.5017, 0.3356, 0.5562], ["Ga", 0.6663, 0.6666, 0.5557], ["Ga", 0.8348, 0.0015, 0.556], ["Ga", 0.6662, 0.1667, 0.556], ["Ga", 0.8333, 0.5004, 0.5562], ["Ga", 0.0005, 0.8338, 0.5557], ["Ga", 0.9999, 0.3331, 0.5567], ["N", 0.0, 0.5, 0.542], ["N", 0.1667, 0.8333, 0.542], ["N", 0.0, 0.0, 0.542], ["N", 0.1667, 0.3333, 0.542], ["N", 0.3333, 0.6667, 0.542], ["N", 0.3333, 0.1667, 0.542], ["N", 0.5, 0.5, 0.542], ["N", 0.6667, 0.8333, 0.542], ["N", 0.5, 0.0, 0.542], ["N", 0.6667, 0.3333, 0.542], ["N", 0.8333, 0.6667, 0.542], ["N", 0.8333, 0.1667, 0.542], ["Ga", 0.0, 0.5, 0.4992], ["Ga", 0.1667, 0.8333, 0.4992], ["Ga", 0.0, 0.0, 0.4992], ["Ga", 0.1667, 0.3333, 0.4992], ["Ga", 0.3333, 0.6667, 0.4992], ["Ga", 0.3333, 0.1667, 0.4992], ["Ga", 0.5, 0.5, 0.4992], ["Ga", 0.6667, 0.8333, 0.4992], ["Ga", 0.5, 0.0, 0.4992], ["Ga", 0.6667, 0.3333, 0.4992], ["Ga", 0.8333, 0.6667, 0.4992], ["Ga", 0.8333, 0.1667, 0.4992], ["N", 0.1667, 0.6667, 0.4853], ["N", 0.3333, 1.0, 0.4853], ["N", 0.1667, 0.1667, 0.4853], ["N", 0.3333, 0.5, 0.4853], ["N", 0.5, 0.8333, 0.4853], ["N", 0.5, 0.3333, 0.4853], ["N", 0.6667, 0.6667, 0.4853], ["N", 0.8333, 1.0, 0.4853], ["N", 0.6667, 0.1667, 0.4853], ["N", 0.8333, 0.5, 0.4853], ["N", 0.0, 0.8333, 0.4853], ["N", 1.0, 0.3333, 0.4853], ["Ga", 0.1667, 0.6667, 0.4425], ["Ga", 0.3333, 1.0, 0.4425], ["Ga", 0.1667, 0.1667, 0.4425], ["Ga", 0.3333, 0.5, 0.4425], ["Ga", 0.5, 0.8333, 0.4425], ["Ga", 0.5, 0.3333, 0.4425], ["Ga", 0.6667, 0.6667, 0.4425], ["Ga", 0.8333, 1.0, 0.4425], ["Ga", 0.6667, 0.1667, 0.4425], ["Ga", 0.8333, 0.5, 0.4425], ["Ga", 0.0, 0.8333, 0.4425], ["Ga", 1.0, 0.3333, 0.4425], ["N", 0.0, 0.5, 0.4285], ["N", 0.1667, 0.8333, 0.4285], ["N", 0.0, 0.0, 0.4285], ["N", 0.1667, 0.3333, 0.4285], ["N", 0.3333, 0.6667, 0.4285], ["N", 0.3333, 0.1667, 0.4285], ["N", 0.5, 0.5, 0.4285], ["N", 0.6667, 0.8333, 0.4285], ["N", 0.5, 0.0, 0.4285], ["N", 0.6667, 0.3333, 0.4285], ["N", 0.8333, 0.6667, 0.4285], ["N", 0.8333, 0.1667, 0.4285], ["Ga", 0.0, 0.5, 0.3858], ["Ga", 0.1667, 0.8333, 0.3858], ["Ga", 0.0, 0.0, 0.3858], ["Ga", 0.1667, 0.3333, 0.3858], ["Ga", 0.3333, 0.6667, 0.3858], ["Ga", 0.3333, 0.1667, 0.3858], ["Ga", 0.5, 0.5, 0.3858], ["Ga", 0.6667, 0.8333, 0.3858], ["Ga", 0.5, 0.0, 0.3858], ["Ga", 0.6667, 0.3333, 0.3858], ["Ga", 0.8333, 0.6667, 0.3858], ["Ga", 0.8333, 0.1667, 0.3858], ["N", 0.1667, 0.6667, 0.3718], ["N", 0.3333, 1.0, 0.3718], ["N", 0.1667, 0.1667, 0.3718], ["N", 0.3333, 0.5, 0.3718], ["N", 0.5, 0.8333, 0.3718], ["N", 0.5, 0.3333, 0.3718], ["N", 0.6667, 0.6667, 0.3718], ["N", 0.8333, 1.0, 0.3718], ["N", 0.6667, 0.1667, 0.3718], ["N", 0.8333, 0.5, 0.3718], ["N", 0.0, 0.8333, 0.3718], ["N", 1.0, 0.3333, 0.3718], ["H", 0.3333, 1.0, 0.3496], ["H", 0.1667, 0.1667, 0.3496], ["H", 0.3333, 0.5, 0.3496], ["H", 0.5, 0.8333, 0.3496], ["H", 0.6667, 0.6667, 0.3496], ["H", 0.6667, 0.1667, 0.3496], ["H", 0.8333, 0.5, 0.3496], ["H", 0.0, 0.8333, 0.3496], ["H", 1.0, 0.3333, 0.3496], ["Ga", 0.0073, 0.4969, 0.9973], ["Ga", 0.1636, 0.8298, 0.0026], ["Ga", 0.9985, 0.9941, 0.9998], ["Ga", 0.1658, 0.3227, 0.0002], ["Ga", 0.3348, 0.6614, 0.999], ["Ga", 0.3341, 0.1568, 0.9997], ["Ga", 0.4964, 0.4907, 0.0007], ["Ga", 0.6674, 0.831, 0.9976], ["Ga", 0.4974, 0.9936, 0.9989], ["Ga", 0.666, 0.3299, 0.0083], ["Ga", 0.8277, 0.6607, 0.9994], ["Ga", 0.8312, 0.1658, 0.997], ["N", 0.1687, 0.6632, 0.0138], ["N", 0.3334, 0.9938, 0.015], ["N", 0.1676, 0.1587, 0.0139], ["N", 0.3307, 0.4937, 0.0138], ["N", 0.5007, 0.8282, 0.0131], ["N", 0.4977, 0.3263, 0.0156], ["N", 0.663, 0.6615, 0.0134], ["N", 0.8324, 0.9994, 0.0127], ["N", 0.6648, 0.1615, 0.014], ["N", 0.8376, 0.4973, 0.0126], ["N", 0.9934, 0.8256, 0.0148], ["N", 0.9997, 0.3277, 0.0129], ["Ga", 0.1675, 0.666, 0.0563], ["Ga", 0.3339, 0.9996, 0.0569], ["Ga", 0.1665, 0.1655, 0.0564], ["Ga", 0.3325, 0.4996, 0.0564], ["Ga", 0.5002, 0.8322, 0.0558], ["Ga", 0.4977, 0.3325, 0.0579], ["Ga", 0.6663, 0.667, 0.0561], ["Ga", 0.833, 0.0, 0.0556], ["Ga", 0.6665, 0.1634, 0.0572], ["Ga", 0.8368, 0.5024, 0.0568], ["Ga", 0.999, 0.8329, 0.0569], ["Ga", 0.9997, 0.3323, 0.0557], ["N", 0.0, 0.5, 0.0707], ["N", 0.1667, 0.8333, 0.0707], ["N", 0.0, 0.0, 0.0707], ["N", 0.1667, 0.3333, 0.0707], ["N", 0.3333, 0.6667, 0.0707], ["N", 0.3333, 0.1667, 0.0707], ["N", 0.5, 0.5, 0.0707], ["N", 0.6667, 0.8333, 0.0707], ["N", 0.5, 0.0, 0.0707], ["N", 0.6667, 0.3333, 0.0707], ["N", 0.8333, 0.6667, 0.0707], ["N", 0.8333, 0.1667, 0.0707], ["Ga", 0.0, 0.5, 0.1134], ["Ga", 0.1667, 0.8333, 0.1134], ["Ga", 0.0, 0.0, 0.1134], ["Ga", 0.1667, 0.3333, 0.1134], ["Ga", 0.3333, 0.6667, 0.1134], ["Ga", 0.3333, 0.1667, 0.1134], ["Ga", 0.5, 0.5, 0.1134], ["Ga", 0.6667, 0.8333, 0.1134], ["Ga", 0.5, 0.0, 0.1134], ["Ga", 0.6667, 0.3333, 0.1134], ["Ga", 0.8333, 0.6667, 0.1134], ["Ga", 0.8333, 0.1667, 0.1134], ["N", 0.1667, 0.6667, 0.1274], ["N", 0.3333, 1.0, 0.1274], ["N", 0.1667, 0.1667, 0.1274], ["N", 0.3333, 0.5, 0.1274], ["N", 0.5, 0.8333, 0.1274], ["N", 0.5, 0.3333, 0.1274], ["N", 0.6667, 0.6667, 0.1274], ["N", 0.8333, 1.0, 0.1274], ["N", 0.6667, 0.1667, 0.1274], ["N", 0.8333, 0.5, 0.1274], ["N", 0.0, 0.8333, 0.1274], ["N", 1.0, 0.3333, 0.1274], ["Ga", 0.1667, 0.6667, 0.1701], ["Ga", 0.3333, 1.0, 0.1701], ["Ga", 0.1667, 0.1667, 0.1701], ["Ga", 0.3333, 0.5, 0.1701], ["Ga", 0.5, 0.8333, 0.1701], ["Ga", 0.5, 0.3333, 0.1701], ["Ga", 0.6667, 0.6667, 0.1701], ["Ga", 0.8333, 1.0, 0.1701], ["Ga", 0.6667, 0.1667, 0.1701], ["Ga", 0.8333, 0.5, 0.1701], ["Ga", 0.0, 0.8333, 0.1701], ["Ga", 1.0, 0.3333, 0.1701], ["N", 0.0, 0.5, 0.1841], ["N", 0.1667, 0.8333, 0.1841], ["N", 0.0, 0.0, 0.1841], ["N", 0.1667, 0.3333, 0.1841], ["N", 0.3333, 0.6667, 0.1841], ["N", 0.3333, 0.1667, 0.1841], ["N", 0.5, 0.5, 0.1841], ["N", 0.6667, 0.8333, 0.1841], ["N", 0.5, 0.0, 0.1841], ["N", 0.6667, 0.3333, 0.1841], ["N", 0.8333, 0.6667, 0.1841], ["N", 0.8333, 0.1667, 0.1841], ["Ga", 0.0, 0.5, 0.2268], ["Ga", 0.1667, 0.8333, 0.2268], ["Ga", 0.0, 0.0, 0.2268], ["Ga", 0.1667, 0.3333, 0.2268], ["Ga", 0.3333, 0.6667, 0.2268], ["Ga", 0.3333, 0.1667, 0.2268], ["Ga", 0.5, 0.5, 0.2268], ["Ga", 0.6667, 0.8333, 0.2268], ["Ga", 0.5, 0.0, 0.2268], ["Ga", 0.6667, 0.3333, 0.2268], ["Ga", 0.8333, 0.6667, 0.2268], ["Ga", 0.8333, 0.1667, 0.2268], ["N", 0.1667, 0.6667, 0.2408], ["N", 0.3333, 1.0, 0.2408], ["N", 0.1667, 0.1667, 0.2408], ["N", 0.3333, 0.5, 0.2408], ["N", 0.5, 0.8333, 0.2408], ["N", 0.5, 0.3333, 0.2408], ["N", 0.6667, 0.6667, 0.2408], ["N", 0.8333, 1.0, 0.2408], ["N", 0.6667, 0.1667, 0.2408], ["N", 0.8333, 0.5, 0.2408], ["N", 0.0, 0.8333, 0.2408], ["N", 1.0, 0.3333, 0.2408], ["H", 0.3333, 1.0, 0.2631], ["H", 0.1667, 0.1667, 0.2631], ["H", 0.3333, 0.5, 0.2631], ["H", 0.5, 0.8333, 0.2631], ["H", 0.6667, 0.6667, 0.2631], ["H", 0.6667, 0.1667, 0.2631], ["H", 0.8333, 0.5, 0.2631], ["H", 0.0, 0.8333, 0.2631], ["H", 1.0, 0.3333, 0.2631], ["O", 0.5116, 0.2055, 0.7007], ["Pr", 0.0577, 0.0387, 0.7445], ["Pr", 0.3077, 0.8219, 0.9328], ["Pr", 0.1551, 0.9761, 0.8784], ["Hf", 0.6372, 0.1304, 0.6764], ["Hf", 0.6339, 0.4053, 0.8699], ["O", 0.1479, 0.8332, 0.9628], ["Hf", 0.7141, 0.9635, 0.7248], ["O", 0.2123, 0.1564, 0.8409], ["O", 0.1212, 0.4247, 0.7451], ["O", 0.5525, 0.9085, 0.6949], ["Hf", 0.1783, 0.5279, 0.6766], ["Pr", 0.2406, 0.3592, 0.8685], ["O", 0.442, 0.0013, 0.9003], ["O", 0.7737, 0.3458, 0.8844], ["O", 0.0136, 0.5229, 0.6524], ["O", 0.9291, 0.8844, 0.9044], ["O", 0.7373, 0.5876, 0.8924], ["O", 0.0346, 0.0048, 0.6518], ["O", 0.2024, 0.1861, 0.9027], ["Pr", 0.3761, 0.1113, 0.8151], ["O", 0.1796, 0.3099, 0.9593], ["O", 0.5016, 0.606, 0.7632], ["O", 0.5711, 0.9307, 0.756], ["O", 0.3479, 0.5816, 0.7055], ["O", 0.089, 0.7609, 0.907], ["O", 0.3396, 0.6742, 0.6527], ["O", 0.7131, 0.077, 0.8935], ["O", 0.6774, 0.829, 0.9575], ["O", 0.0718, 0.5908, 0.706], ["Hf", 0.0191, 0.0709, 0.8193], ["O", 0.6671, 0.3198, 0.6534], ["O", 0.9842, 0.88, 0.8429], ["Hf", 0.3496, 0.291, 0.9335], ["O", 0.4889, 0.4526, 0.962], ["O", 0.1581, 0.3694, 0.6551], ["Hf", 0.4528, 0.2365, 0.7411], ["O", 0.7498, 0.1659, 0.7153], ["O", 0.2461, 0.8935, 0.841], ["O", 0.8196, 0.3069, 0.7981], ["O", 0.0995, 0.435, 0.898], ["O", 0.3353, 0.6483, 0.9577], ["O", 0.3343, 0.7377, 0.8777], ["Hf", 0.5587, 0.3925, 0.6777], ["Pr", 0.3487, 0.8767, 0.7459], ["Pr", 0.8724, 0.4005, 0.7325], ["O", 0.8175, 0.6529, 0.9585], ["O", 0.8101, 0.9803, 0.831], ["Pr", 0.2607, 0.0257, 0.6751], ["O", 0.1013, 0.9736, 0.7905], ["O", 0.7778, 0.5096, 0.6996], ["O", 0.0241, 0.2529, 0.8396], ["O", 0.2762, 0.2558, 0.7433], ["O", 0.356, 0.1565, 0.9604], ["O", 0.9043, 0.028, 0.7051], ["Hf", 0.7176, 0.412, 0.7985], ["O", 0.8088, 0.5391, 0.8378], ["O", 0.3563, 0.4712, 0.9144], ["Pr", 0.8344, 0.0106, 0.928], ["O", 0.6032, 0.2645, 0.8357], ["Pr", 0.989, 0.5503, 0.8793], ["Hf", 0.9811, 0.8053, 0.939], ["O", 0.5022, 0.4355, 0.7176], ["Pr", 0.7119, 0.6278, 0.7423], ["Hf", 0.4779, 0.5165, 0.8073], ["Pr", 0.7582, 0.748, 0.8566], ["Hf", 0.5172, 0.7148, 0.678], ["Pr", 0.6385, 0.8521, 0.7948], ["O", 0.6624, 0.3628, 0.7535], ["O", 0.494, 0.9912, 0.9594], ["Hf", 0.3048, 0.7463, 0.8323], ["O", 0.2851, 0.4221, 0.7904], ["O", 0.1403, 0.8073, 0.6537], ["Hf", 0.185, 0.4675, 0.9374], ["O", 0.6855, 0.8361, 0.651], ["O", 0.6288, 0.8, 0.8924], ["O", 0.8408, 0.6941, 0.6517], ["O", 0.4358, 0.0895, 0.7695], ["O", 0.5374, 0.9531, 0.8373], ["O", 0.5248, 0.5391, 0.6558], ["O", 0.4384, 0.6741, 0.8229], ["Pr", 0.7745, 0.1818, 0.8449], ["O", 0.2641, 0.0168, 0.7249], ["Pr", 0.6032, 0.6293, 0.9282], ["Pr", 0.6245, 0.1814, 0.9264], ["O", 0.4909, 0.4599, 0.8507], ["Hf", 0.3185, 0.4548, 0.7439], ["Pr", 0.0286, 0.7482, 0.8073], ["O", 0.7817, 0.139, 0.6516], ["Pr", 0.0654, 0.3883, 0.7951], ["O", 0.4624, 0.0169, 0.6525], ["O", 0.2547, 0.7743, 0.7897], ["O", 0.5124, 0.314, 0.9069], ["O", 0.686, 0.6655, 0.806], ["O", 0.8071, 0.1705, 0.9575], ["O", 0.0045, 0.1558, 0.7826], ["Hf", 0.5306, 0.902, 0.8787], ["O", 0.5037, 0.3557, 0.7928], ["O", 0.379, 0.2437, 0.6531], ["O", 0.7952, 0.8818, 0.7562], ["O", 0.6792, 0.7622, 0.7051], ["Hf", 0.9658, 0.6536, 0.6785], ["O", 0.8781, 0.5778, 0.7739], ["O", 0.9896, 0.9716, 0.96], ["Hf", 0.8677, 0.8795, 0.6755], ["O", 0.0435, 0.4983, 0.9583], ["O", 0.9719, 0.8145, 0.7029], ["O", 0.1083, 0.5825, 0.834]]}, "definitions": "The barrier for holes is the channel's valence edge less the insulator's, and that for electrons is the insulator's conduction edge less the channel's. By our own rule, the glass's valence edge passes over one filled level for every 20 anions, which in oxides usually puts it 0.2 to 0.7 eV under the highest, and with nitrogen can put it further. Its conduction edge passes over up to as many empty levels that are spread over fewer than ten atoms.", "run_times": ["r²SCAN and HSE06 on the channel's crystal in our DFT code (4 atoms): 11 s on 16 vCPUs (Intel Xeon).", "melt, quench and vibrations of the glass with PET-MAD, 6 runs (99 atoms): 1,685 to 2,152 s each on 4 vCPUs (AMD EPYC).", "r²SCAN relaxation of the glass in our DFT code, 6 runs (99 atoms): 180 to 931 s each on 16 vCPUs (AMD EPYC, Intel Xeon).", "levels of the glass in our DFT code, once with HSE06 and twice with dielectric-dependent PBE0, 6 runs (99 atoms): 366 to 1,686 s each on 16 vCPUs (AMD EPYC, Intel Xeon).", "melt and quench of the insulator on the channel with PET-MAD, 10 runs (276 atoms): 1,252 to 3,711 s each on 16 vCPUs (AMD EPYC).", "r²SCAN relaxation of the stack in our DFT code, 10 runs (366 atoms): 561 to 1,647 s each on 16 vCPUs (AMD EPYC, Intel Xeon)."]}